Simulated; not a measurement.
{"formula": "Zr4C2O", "space_group": "C2/m", "property": "plasma frequency and Fermi velocity", "method": {"name": "r²SCAN", "program": "The DFT code and BoltzTraP2 26.3.1", "known_error": "In our tests on 28 metals, its plasma frequencies missed the measured ones by 13% in the median and were mostly too high, most of all in the magnets Fe and FeSn, at 1.7 and 2.6 times the measured."}, "notes": ["BoltzTraP2 interpolated the bands from 516 irreducible k-points. The sums over the Fermi surface are at 300 K, without spin–orbit coupling. The plasma frequency is Drude's, unscreened. All electrons are taken to have one mean free path λ, which isn't calculated. Correlations that make electrons heavier are left out."], "structure": {"cell": {"a": 12.268, "b": 3.278, "c": 5.685, "beta": 117.12}, "sites": [["Zr", "4i", 0.1313, 0, 0.8072], ["Zr", "4i", 0.3676, 0, 0.7054], ["C", "4i", 0.2575, 0, 0.2585], ["O", "2a", 0, 0, 0]], "relaxed_in": "r²SCAN", "starting_structure": "a calculated one from the Alexandria database"}, "values": {"plasma_frequency_eV": 3.2, "rms_fermi_velocity_1e5_m_per_s": 4.01, "resistivity_times_mean_free_path_1e-16_ohm_m2": 21.1, "lowest_plasma_frequency_eV": 2.47, "highest_plasma_frequency_eV": 3.64, "resistivity_times_mean_free_path_along_best_axis_1e-16_ohm_m2": 16.7, "resistivity_times_mean_free_path_along_worst_axis_1e-16_ohm_m2": 32.4}, "ground_state": {"method": "r²SCAN", "program": "dft", "energy_above_hull_meV_per_atom": 55, "magnetic_order": "none"}, "notes_on_the_results": {"notes": ["The plasma frequency is 3.64 eV at 10° from c, 3.38 along b and 2.47 at 10° from the normal to the bc plane, with a root mean square of 3.20.", "The resistivity times λ is 16.7 × 10⁻¹⁶ Ω m² at 11° from c, 19.5 along b and 32.4 at 11° from the normal to the bc plane, with a harmonic mean of 21.1."]}, "run_times": {"this_property": ["r²SCAN single point with band energies, 3 runs (7 atoms, 432 k-points): from 6 s (bands at 214 k-points) to 9 s (bands at 516 k-points) on 16 vCPUs (AMD EPYC), summing to 23 s.", "BoltzTraP2, band interpolation and Boltzmann transport, 2 runs (7 atoms, 4 bands): 3 s (214 irreducible k-points) and 4 s (516 irreducible k-points) on 4 vCPUs (AMD EPYC).", "Together these used 6.6 vCPU-minutes."]}}